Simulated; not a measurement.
{"formula": "Y2S6O21", "space_group": "P-1", "property": "refractive index and optical absorption", "method": {"name": "r²SCAN by independent particles, moved to HSE06's gap, without excitons, local fields, phonons or spin–orbit coupling", "program": "dft", "known_error": "In our tests on 54 crystals with direct gaps over 1.2 eV, it missed the refractive index measured below the gap by 3% on average, while Abbe numbers were about a quarter too high, and absorption near the edge was often only half the measured."}, "notes": ["The onsets share the error of HSE06's gap. In our tests on 19 crystals other than halides to which it gave over 6 eV, HSE06 missed the measured gap, mostly an edge of absorption, by 0.65 eV on average, and was usually too narrow.", "Coordinates of k are in the reciprocal axes of the conventional cell.", "The remaining notes are on the crystal's structure and ground state.", "The gap in r²SCAN is typically 20 to 30% too narrow, by our tests."], "values": {"refractive_index_at_long_wavelengths": 1.63, "electronic_permittivity": 2.67, "refractive_index_at_589_nm": 1.65, "refractive_index_at_589_nm_by_polarisation": {"at 34° from a": 1.64, "at 28° from c": 1.64, "at 17° from b": 1.66}, "birefringence_at_long_wavelengths": 0.016, "birefringence_at_589_nm": 0.017, "abbe_number": 73, "onset_of_direct_absorption_at_1_per_μm_eV": 7.59, "onset_above_band_gap_eV": 0.2, "onset_of_direct_absorption_at_10_per_μm_eV": 8.14, "direct_absorption_at_589_nm_per_μm": 0, "efficiency_of_an_ideal_solar_cell_0.5_μm_thick_by_direct_absorption_percent": 0.0}, "structure": {"cell": {"a": 6.557, "b": 10.045, "c": 11.515, "alpha": 90.4, "beta": 95.43, "gamma": 93.85}, "sites": [["Y", "2i", 0.0805, 0.0918, 0.2598], ["Y", "2i", 0.3284, 0.413, 0.7191], ["S", "2i", 0.0706, 0.8093, 0.4489], ["S", "2i", 0.1485, 0.4413, 0.2368], ["S", "2i", 0.1817, 0.1634, 0.9309], ["S", "2i", 0.1921, 0.6647, 0.9096], ["S", "2i", 0.4353, 0.07, 0.7695], ["S", "2i", 0.4529, 0.7003, 0.5371], ["O", "2i", -0.0094, 0.9186, 0.1263], ["O", "2i", 0.0045, 0.5073, 0.6948], ["O", "2i", 0.0399, 0.422, 0.1073], ["O", "2i", 0.0246, 0.8135, 0.569], ["O", "2i", 0.09, 0.2549, 0.6305], ["O", "2i", 0.1488, 0.9364, 0.4058], ["O", "2i", 0.1683, 0.7778, 0.8316], ["O", "2i", 0.1928, 0.1653, 0.0556], ["O", "2i", 0.2101, 0.3104, 0.2735], ["O", "2i", 0.2106, 0.2938, 0.8789], ["O", "2i", 0.2169, 0.6957, 0.0305], ["O", "2i", 0.2512, 0.0065, 0.7081], ["O", "2i", 0.2477, 0.709, 0.4423], ["O", "2i", 0.3233, 0.534, 0.2261], ["O", "2i", 0.3306, 0.5711, 0.8693], ["O", "2i", 0.3853, 0.0852, 0.9053], ["O", "2i", 0.3759, 0.6227, 0.6312], ["O", "2i", 0.3931, 0.0126, 0.2189], ["O", "2i", 0.4237, 0.3757, 0.5342], ["O", "2i", 0.4687, 0.1666, 0.4331], ["O", "2i", 0.4864, 0.2043, 0.7316]], "relaxed_in": "r²SCAN", "starting_structure": "a guess, made by putting other elements into another crystal's structure, and relaxing or resizing it with learned potentials"}, "ground_state": {"method": "r²SCAN", "program": "dft", "energy_above_hull_meV_per_atom": 0, "magnetic_order": "none"}, "notes_on_the_results": {"notes": ["Every transition is moved up by 1.31 eV, which makes the least direct gap 7.42 eV, as in HSE06. The band gap in HSE06 is 7.39 eV, and without phonons nothing is absorbed between the two.", "The transition across r²SCAN's least direct gap, at the zone-boundary point k = (0.5, 0, −0.5), is weak: its Kane energy 2|p|²/m is 0.01 eV, as a mean over polarisations. The first transition at that point whose mean Kane energy is 1 eV or more lies 1.27 eV higher.", "Some polarisation reaches 1 per μm at 7.54 eV, and at 7.76 eV all of them do, a spread of 0.21 eV. The first polarisation lies at 13° from b and the last at 46° from a, 82° apart.", "Up to 14 eV, the mean ε₂, smoothed by 0.1 eV, has a peak of 3.3 at 11.7 eV."]}, "run_times": {"this_property": ["HSE06 single point with band energies (58 atoms, 8 k-points, bands at 4 k-points): 69 s on 32 vCPUs (Intel Xeon).", "r²SCAN single point with independent-particle optics (58 atoms, 24 k-points, 12-point k-mesh for the optics, 380 bands, k·p interpolation between the k-points): 37 s on 16 vCPUs (AMD EPYC).", "r²SCAN single point with independent-particle optics (58 atoms, 24 k-points, 1 k-point for the optics, 134 empty bands): 40 s on 16 vCPUs (Intel Xeon).", "Together these used 57 vCPU-minutes."]}}